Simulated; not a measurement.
{"formula": "Li2YPuS4", "space_group": "P2/m", "property": "orbital make-up of the electronic states", "method": {"name": "r²SCAN, with Löwdin's projections of the states", "program": "our DFT code", "known_error": "In our tests on 61 crystals, our DFT code and VASP agreed within 0.05 eV on a centre and 1 point on a share nine times in ten, but another choice of orbitals often changes a share by 10 to 60% of itself, and typically moves a centre by 0.1 eV, or by 0.3 for an early metal's d and 0.7 for a metal's p."}, "notes": ["Our DFT code projects the states on free atoms' orbitals, made orthogonal by Löwdin's method, and our own script averages over energy, so counts and shares are approximate.", "A shell's centre is the mean energy of the middle 80% of its filled states, over all its element's atoms, and its marks are the means around their 10% and 90% points. Its count includes its share of the bonds, so a formally empty shell has one too.", "In reality the 5f states of Pu are much changed by spin–orbit coupling and by correlation, which are left out, so their figures are only a rough guide.", "The shares of the highest filled and the lowest empty state are means over any states that are degenerate with them. Those within 0.3 eV can differ, since a flatter band nearby can outweigh that state.", "The rest of the states lies in shells that aren't named, such as most elements' outer s, or in no orbital, as between the atoms. Most metals' empty p shells aren't projected on, so their neighbours' counts and shares take in part of that weight.", "The d shells of Y and Pu are wide enough to take in part of the neighbours' states, so their weight in the filled states can be too high.", "The remaining notes are on the crystal's structure and ground state.", "A partly filled 5f shell has several states in r²SCAN, and a calculation can end in one that is up to 0.1 eV per atom above the lowest, with another gap and another ranking of the magnetic orders.", "r²SCAN puts the filled 5f levels of plutonium too high and the empty ones too low, so the real gap may be much wider than r²SCAN's.", "r²SCAN can choose the wrong magnetic order, or give one to a crystal that really has none."], "caution": "The crystal's structure or ground state is in some doubt; see the notes after the results.", "values": {"filled_shells": {"Y 4d": {"electrons_per_atom": 1.7, "centre_eV": null, "lower_mark_eV": null, "upper_mark_eV": -2.3}, "Pu 6d": {"electrons_per_atom": 2.1, "centre_eV": null, "lower_mark_eV": null, "upper_mark_eV": -2.5}, "Pu 5f": {"electrons_per_atom": 5.3, "centre_eV": -0.75, "lower_mark_eV": -2.4, "upper_mark_eV": -0.2}, "S 3p": {"electrons_per_atom": 4.8, "centre_eV": -3.06, "lower_mark_eV": -4.3, "upper_mark_eV": -2.0}}, "shares_within_0.3_eV_of_the_valence_band_top_percent": {"Pu 5f": 91, "S 3p": 7, "Y 4d": 1, "Pu 6d": 1, "the rest": 1}, "shares_within_0.3_eV_of_the_conduction_band_bottom_percent": {"Pu 5f": 89, "S 3p": 4, "Y 4d": 4, "Pu 6d": 1, "the rest": 2}, "shares_of_the_highest_filled_state_percent": {"Pu 5f": 61, "S 3p": 37, "the rest": 2}, "shares_of_the_lowest_empty_state_percent": {"Pu 5f": 99}, "other_spins_edge_below_the_valence_band_top_eV": 1.54, "other_spins_edge_above_the_conduction_band_bottom_eV": 0.6, "top_and_bottom_have_opposite_spins": false}, "structure": {"cell": {"a": 6.578, "b": 3.973, "c": 6.855, "beta": 110.44}, "sites": [["Li", "1a", 0, 0, 0], ["Li", "1f", 0, 0.5, 0.5], ["Y", "1e", 0.5, 0.5, 0], ["Pu", "1g", 0.5, 0, 0.5], ["S", "2m", 0.2497, 0, 0.7541], ["S", "2n", 0.2479, 0.5, 0.2443]], "relaxed_in": "r²SCAN", "starting_structure": "a calculated one from the Alexandria database"}, "ground_state": {"method": "r²SCAN", "program": "our DFT code", "energy_above_hull_meV_per_atom": 10, "magnetic_order": "ferromagnetic", "kind_of_order_is_decided_in_this_method": false}, "notes_on_the_results": {"notes": ["Part of Y 4d lies far down, among the s bands, which pull its lower mark down to −12.3 eV, and can pull its centre too, which comes out at −4.25 eV, so neither is given as a value.", "Part of Pu 6d lies far down, among the s bands, which pull its lower mark down to −12.9 eV, and can pull its centre too, which comes out at −5.29 eV, so neither is given as a value.", "Energies are from the valence-band top, and states are counted down to −12 eV, or −17 for Y 4d, Pu 6d and S 3p. A shell may have gaps between its marks, so its centre is a mean and needn't be a level. Weight in a distant band can pull a mark far out, and the centre too.", "The remaining notes are on the crystal's structure and ground state.", "The ground state's moments on plutonium are the spins alone, without the orbital moments that spin–orbit coupling brings. The real moments on plutonium, and their order, may be quite different, or they may vanish.", "The magnetic order is undecided, since the lowest states are too close to rank with confidence.", "The gap depends on the order: in r²SCAN and on the same k-points, another state, with opposed spins and no net moment, has a gap that is 0.32 eV wider."]}, "run_times": {"this_property": ["Our DFT code, r²SCAN single point with density of states (8 atoms, 200 k-points, 1,134-point k-mesh for the density of states, spin-polarised): 48 s on 16 vCPUs (Intel Xeon)."]}}